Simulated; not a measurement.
{"property": "binding energies and charge levels of a defect pair", "host": "monoclinic ZrO₂", "formula": "ZrO2", "space_group": "P2_1/c", "defect": "Al on a site of Zr next to La on a site of Zr", "symbol": "Al_Zr–La_Zr", "method": "The defects' values and the gaps are calculated by DFT, and not measured. The main ones are the hybrid HSE06's, with PBE0's and r²SCAN's beside them where those were obtained. The program is the DFT code, a plane-wave PAW code, at 420 eV, with one mean-value k-point in each supercell. In every functional the cell is held at r²SCAN's lattice, and the host's sites and the distances between them are r²SCAN's. At each charge r²SCAN relaxed many starts in the small cell (sites, bonds made or broken, spins and random moves), and the best of those in the main cell. HSE06 then relaxed the best few at the charges that might be stable, with further starts where a carrier might settle on one atom. PBE0, whose gap is wider, relaxed HSE06's lowest states again. Charged cells have Kumagai and Oba's correction (Phys. Rev. B 89, 195205), by our own code, with the static permittivity. Band edges are the perfect crystal's in the same functional, a hybrid's from a coarse mesh plus r²SCAN's change to a fine one, and they aren't shifted to the measured gap. As a check of the size, r²SCAN's lowest structures were relaxed again in the large cell. There is no spin–orbit coupling, dispersion term or vibrational energy. Each run's spin is collinear and fixed. Open shells with no net spin were tried only on dangling bonds in a covalent crystal, or where some moments had turned over by themselves. Holes on separate anions were mostly tried only with parallel spins, so their net spin is undecided.", "known_error": "Against 60 measured levels of pairs, most of them in Si and none a deep one in an oxide, this method's HSE06 missed by 0.09 eV on average and by at most 0.42, so close levels or spins may be in the wrong order, and 14 of the 60 came out metastable or at or beyond a band's edge. Against 18 measured binding energies HSE06 missed by 0.21 eV on average and by at most 0.74, nearly always binding too strongly. Other functionals' values weren't checked against measurements. Levels in wide-gap oxides and nitrides are probably less sure, since they move with the share of exact exchange. The large cell moved about 95% of r²SCAN's levels and bindings by 0.09 eV or less, though it tends to move a layered host's further. Searching 61 defects again, with three times the random moves, found a lower state in HSE06 for 5 of them, by 0.2 to 0.5 eV, and at 7 of 183 stable charges.", "definitions": "The two parts are nearest neighbours of their kinds of site, and an interstitial lies beside its partner or on an atom beside it. A binding energy is the separate parts' energy less the pair's, so it's positive where they attract. At a fixed charge the parts share it in the cheapest way that their counted states allow, which may leave a hole (h⁺) or an electron (e⁻) to the crystal. At a given Fermi level each has its own stable charge, and electrons come and go at that level. A neutral defect is the lowest of its neutral state and its charged ones with their carriers given to the crystal, at the band's edge or self-trapped. Each charge has the lowest sites, shape and spin that were found for it, so a level may join states on unlike sites. Levels are thermodynamic. Stable charges, structures and unlabelled values are HSE06's. A level at or just beyond an edge is of a localised state, and may lie inside the real gap, above all where HSE06's is too narrow. Another functional's values are for the same charges, from its own valence band, and may lie outside its own gap. They're left out where no such state was obtained in it, or its lowest isn't counted. A state isn't counted if a carrier has over 30% of its weight spread on the far half of the atoms, so shallow, hydrogen-like levels are missing, and such a donor or acceptor shows as charged across the gap. Nor is one in which the host breaks down at an extreme charge, by joining its anions with more holes than the parts bring or by further atoms leaving their sites, though most that have a milder charge's shape do count, as do most pairs with v_O at +2. Such states weren't searched in full. A state's energy is its cell's less the perfect cell's, with its electrons exchanged at the valence band's top and no reservoir for its atoms. Its nearest atoms are in Å from its middle. An atom's moment is the spin in its share of the cell, which can be a neighbour's dangling bond's. A small v is a vacancy.", "notes_with_values_in_HSE06_unless_they_name_another_method": ["Some of these results are doubtful; see the notes after them."], "band_gap_eV": {"HSE06": 5.21, "PBE0": 5.97, "r2SCAN": 4.16}, "binding_energies": {"at_fixed_charge": [{"reaction": "Al_Zr(0) + La_Zr(0) → Al_Zr–La_Zr(0)", "doubt": "Undecided, since in HSE06 it would move by -0.6 eV with the rearranged states that aren't counted.", "binding_eV": {"HSE06": 2.06, "PBE0": 2.07, "r2SCAN": 1.79, "r2SCAN_in_the_large_cell": 1.78}}, {"reaction": "Al_Zr(-1) + La_Zr(-1) → Al_Zr–La_Zr(-2)", "binding_eV": {"HSE06": 0.39, "PBE0": 0.4, "r2SCAN": 0.43, "r2SCAN_in_the_large_cell": 0.39}}], "by_fermi_level_in_HSE06": [{"fermi_level": "the host's own trapped hole's", "reaction": "Al_Zr(+1) + La_Zr(+2) + 3 e⁻ → Al_Zr–La_Zr(0)", "doubt": "Undecided, since in HSE06 it would move by -2.2 eV with the rearranged states that aren't counted.", "binding_eV": {"HSE06": 1.41}}, {"fermi_level": "mid-gap", "reaction": "Al_Zr(-1) + La_Zr(-1) → Al_Zr–La_Zr(-2)", "binding_eV": {"HSE06": 0.39}}, {"fermi_level": "the conduction band's bottom", "reaction": "Al_Zr(-1) + La_Zr(-1) → Al_Zr–La_Zr(-2)", "binding_eV": {"HSE06": 0.39}}], "between_neutral_defects_in_HSE06": {"binding_eV": {"HSE06": 2.06}, "with_their_carriers_in_the_crystal": []}, "further_apart_in_r2SCAN": {"charge": -2, "about": "Some pairings beyond nearest neighbours, on the nearest pair's kinds of site, each relaxed once at its spin, with no search. A negative energy means that it's bound more strongly.", "pairings": [{"sites_apart_Å": 4.56, "energy_above_the_nearest_pair_eV": {"r2SCAN": 0.56}}]}}, "stable_charges_in_HSE06": [0, -2], "charge_transition_levels": [{"transition": "(0/-2)", "above_valence_band_eV": {"HSE06": 1.66, "PBE0": 2.04, "r2SCAN": 0.89, "r2SCAN_in_the_large_cell": 0.91}, "below_conduction_band_in_HSE06_eV": 3.55}], "levels_of_metastable_charges_between": [{"transition": "(0/-1)", "above_valence_band_eV": {"HSE06": 1.81, "r2SCAN": 0.88}, "below_conduction_band_in_HSE06_eV": 3.4}, {"transition": "(-1/-2)", "above_valence_band_eV": {"HSE06": 1.5, "r2SCAN": 0.9}, "below_conduction_band_in_HSE06_eV": 3.71}], "parts_alone": {"Al_Zr": {"stable_charges_in_HSE06": [1, 0, -1], "charge_transition_levels": [{"transition": "(+1/0)", "above_valence_band_eV": {"HSE06": 0.54, "PBE0": 0.92, "r2SCAN": 0.0, "r2SCAN_in_the_large_cell": -0.01}, "below_conduction_band_in_HSE06_eV": 4.67}, {"transition": "(0/-1)", "above_valence_band_eV": {"HSE06": 0.91, "PBE0": 1.3, "r2SCAN": 0.26, "r2SCAN_in_the_large_cell": 0.25}, "below_conduction_band_in_HSE06_eV": 4.3}]}, "La_Zr": {"stable_charges_in_HSE06": [2, 1, 0, -1], "charge_transition_levels": [{"transition": "(+2/+1)", "above_valence_band_eV": {"HSE06": 0.28, "PBE0": 0.66}, "below_conduction_band_in_HSE06_eV": 4.93}, {"transition": "(+1/0)", "above_valence_band_eV": {"HSE06": 0.36, "PBE0": 0.74, "r2SCAN": -0.12, "r2SCAN_in_the_large_cell": -0.11}, "below_conduction_band_in_HSE06_eV": 4.85}, {"transition": "(0/-1)", "above_valence_band_eV": {"HSE06": 0.73, "PBE0": 1.11, "r2SCAN": 0.16, "r2SCAN_in_the_large_cell": 0.18}, "below_conduction_band_in_HSE06_eV": 4.47}]}}, "states": [{"method": "HSE06", "charge": 0, "stable_for_fermi_levels_eV": [0.0, 1.66], "net_spin_μB": 0, "structure": "One Al lies 0.48 Å from a 7-fold site of Zr, with 5 O at 1.80 to 1.98 Å. One La lies 0.32 Å from a 7-fold site of Zr, with 8 O at 2.23 to 3.22 Å. One O lies between the sites, with 1 O at 1.45 Å, 1 Al at 1.91 Å, 1 Zr at 2.26 Å and 1 La at 2.90 Å. A 3-fold site of O is empty, 2.43 Å from the Al, 1.78 Å from the La and 1.13 Å from the O.", "energy_eV": {"HSE06": 1587.2}, "of_which_Kumagai_Oba_correction_eV": 0, "nearest_atoms": ["Al 0.96 1.57 -0.68", "La -1.66 -1.26 -0.09", "O 0.86 0.06 0.49", "O 2.09 -0.01 1.25", "O -0.70 2.27 -0.70", "O 2.05 2.69 -1.67", "O 0.22 0.45 -2.08", "O 1.71 2.54 0.88", "O -0.65 -3.12 -0.78", "Zr 0.63 -1.10 2.42", "O -2.70 0.19 -1.53", "O -1.03 -2.12 2.02", "O 2.69 0.03 -1.47", "O -3.07 0.23 1.24", "O -3.03 -2.51 -1.73", "O -3.46 -2.59 1.03", "O -0.61 0.47 2.91", "O 1.67 -2.59 0.99", "Zr 3.25 -1.48 -0.08"], "next_state_found": {"method": "HSE06", "higher_by_eV": {"HSE06": 0.06}, "net_spin_μB": 0, "structure": "One O lies between the sites, with 1 O at 1.45 Å, 1 Al at 1.93 Å, 1 Zr at 2.23 Å and 1 La at 2.84 Å. One Al lies 0.62 Å from a 7-fold site of Zr, with 5 O at 1.80 to 1.97 Å. One La lies 0.37 Å from a 7-fold site of Zr, with 8 O at 2.23 to 2.99 Å. A 3-fold site of O is empty, 1.27 Å from the O, 2.61 Å from the Al and 1.71 Å from the La."}}, {"method": "HSE06", "charge": -1, "stable_for_fermi_levels_eV": null, "net_spin_μB": 1, "structure": "One Al lies 0.34 Å from a 7-fold site of Zr, with 6 O at 1.87 to 2.16 Å. One La lies 0.33 Å from a 7-fold site of Zr, with 7 O at 2.24 to 2.52 Å. Those two atoms are 3.78 Å apart. Its largest moments, in μB, are 0.50 on O and 0.47 on O.", "energy_eV": {"HSE06": 1589.011}, "of_which_Kumagai_Oba_correction_eV": 0.139}, {"method": "HSE06", "charge": -2, "stable_for_fermi_levels_eV": [1.66, 5.21], "net_spin_μB": 0, "structure": "One La lies 0.30 Å from a 7-fold site of Zr, with 7 O at 2.26 to 2.53 Å. One Al lies on a 7-fold site of Zr, with 6 O at 1.85 to 2.11 Å. Those two atoms are 3.71 Å apart.", "energy_eV": {"HSE06": 1590.511}, "of_which_Kumagai_Oba_correction_eV": 0.445, "nearest_atoms": ["La -1.31 1.29 0.26", "Al 1.31 -1.29 -0.26", "O 0.62 0.09 0.75", "O -0.29 -2.27 -0.42", "O 0.57 -0.45 -1.89", "O 2.09 -2.42 1.23", "O 2.42 -2.67 -1.31", "O 2.90 -0.10 -0.98", "O -0.29 3.19 -0.44", "O -2.34 -0.17 -1.21", "O -0.62 2.16 2.35", "O -2.74 -0.20 1.61", "O -2.69 2.58 -1.41", "O -3.13 2.63 1.40", "O 2.87 0.15 1.86"], "next_state_found": {"method": "HSE06", "higher_by_eV": {"HSE06": 0.19}, "net_spin_μB": 0, "structure": "One La lies 0.30 Å from a 7-fold site of Zr, with 8 O at 2.25 to 3.11 Å. One Al lies 0.45 Å from a 7-fold site of Zr, with 5 O at 1.82 to 2.06 Å. Those two atoms are 3.22 Å apart."}}], "search": {"charges_tried": [-4, -3, -2, -1, 0, 1], "r2SCAN_relaxations_in_the_small_cell": 349, "r2SCAN_relaxations_in_the_main_cell": 41, "HSE06_relaxations": 27}, "host_crystal": {"lattice": "relaxed in r²SCAN", "primitive_cell_Å": ["5.1540 0.0000 -0.0098", "0.0000 5.2256 0.0000", "-0.8618 0.0000 5.2606"], "atoms_Å": ["Zr 0.9036 0.2201 1.5249", "Zr 3.3885 5.0055 3.7259", "Zr 3.8195 2.8328 1.0956", "Zr 0.4727 2.3927 4.1552", "O -0.1904 3.8812 2.7459", "O 4.4826 1.3444 2.5049", "O 4.0516 1.2684 5.1352", "O 0.2405 3.9572 0.1156", "O 1.6574 0.8734 3.4432", "O 2.6348 4.3522 1.8076", "O 2.2039 3.4861 4.4379", "O 2.0883 1.7394 0.8129"], "static_permittivity_in_r2SCAN_xx_yy_zz": [22.5, 21.0, 16.8], "supercells": {"small": {"atoms": 72, "nearest_image_Å": 9.6}, "main": {"atoms": 144, "nearest_image_Å": 12.5, "matrix": [[-1, -2, -1], [1, -2, 1], [-2, 1, 1]], "k_point": [0.23, -0.23, 0.208]}, "large": {"atoms": 288, "nearest_image_Å": 16}}}, "notes_on_the_results": {"notes_with_values_in_HSE06_unless_they_name_another_method": ["Al_Zr–La_Zr(0) has more of the host's atoms off their sites than at -2, so its further carriers may be held by the rearranged host as much as by the defect.", "Al_Zr–La_Zr(+1) has a state in which atoms of the host have joined or left their sites to take the further holes, which isn't counted. It would lie under the less positive charges for a Fermi level below 0.45 eV.", "Al_Zr(+1) has a state in which atoms of the host have joined or left their sites to take the further holes, which isn't counted. It would lie under the less positive charges for a Fermi level below 1.12 eV. The state that is given lies 0.79 eV above it.", "Al_Zr(+2) has a state in which atoms of the host have joined or left their sites to take the further holes, which isn't counted. It would lie under the less positive charges for a Fermi level below 1.07 eV.", "La_Zr(+1) has a state in which atoms of the host have joined or left their sites to take the further holes, which isn't counted. It would lie under the less positive charges for a Fermi level below 1.02 eV. The state that is given lies 0.96 eV above it.", "La_Zr(+2) has a state in which atoms of the host have joined or left their sites to take the further holes, which isn't counted. It would lie under the less positive charges for a Fermi level below 0.73 eV. The state that is given lies 0.82 eV above it.", "In HSE06 the host traps a hole by itself, 0.17 eV from the band's edge, so a further one that a defect holds no more than 0.05 eV deeper isn't counted."]}, "run_times": ["search of many r²SCAN relaxations, four at a time, in the small cell, 8 runs (72 atoms): 683 to 1,486 s each on 16 vCPUs (AMD EPYC).", "r²SCAN relaxation, in the main cell, 43 runs: 39 to 227 s each on 8 vCPUs (AMD EPYC, Intel Xeon).", "HSE06 band edges, in the primitive cell (12 atoms): 15 s on 32 vCPUs (AMD EPYC).", "r²SCAN band edges, in the primitive cell, 2 runs (12 atoms): 4 to 33 s each on 32 vCPUs (AMD EPYC).", "HSE06 relaxation, in the main cell, 28 runs: 6 to 29 s each on one H100.", "r²SCAN relaxation, in the large cell, 3 runs: 4 to 7 s each on one H100.", "PBE0 relaxation, in the main cell, 3 runs: 5 to 7 s each on one H100.", "PBE0 band edges, in the primitive cell (12 atoms): 13 s on 32 vCPUs (AMD EPYC)."]}